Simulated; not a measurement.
{"formula": "KBiHgS3", "space_group": "P2_1/m", "property": "electric field gradients and quadrupole couplings", "method": {"name": "r²SCAN+rVV10", "program": "dft", "known_error": "These runs use's own PAW data, which differ from the ground state's."}, "notes": ["Spin–orbit coupling is left out, which can move the gradients at and beside Bi and Hg. In our tests it moved some heavy elements' by next to nothing, and Bi's in Bi₂Se₃ by over half.", "We haven't compared a gradient at Hg with measurement, so the known error doesn't cover it.", "The remaining notes are on the crystal's structure and ground state.", "Without spin–orbit coupling, the gap in r²SCAN+rVV10 of a compound of Pb, Bi or Po can be far wider than the real one, as it is in PbTe and Bi₂Te₃.", "With spin–orbit coupling a gap in r²SCAN+rVV10 is usually too narrow, so it needn't be nearer the real one than the gap without."], "caution": "Some of these results are doubtful; see the notes after them.", "values": {"sites": {"K": {"Vzz_1e21_V_per_m2": 0.26, "asymmetry": 0.85, "isotope": "39K", "quadrupole_coupling_size_MHz": 0.38, "highest_NQR_line_MHz": 0.211}, "Bi": {"Vzz_1e21_V_per_m2": -28.8, "asymmetry": 0.11, "Vzz_axis": "towards a neighbouring S", "isotope": "209Bi", "quadrupole_coupling_size_MHz": 294, "highest_NQR_line_MHz": 48.9}, "Hg": {"Vzz_1e21_V_per_m2": 25.6, "asymmetry": 0.04, "isotope": "201Hg", "quadrupole_coupling_size_MHz": 240, "highest_NQR_line_MHz": 120}, "S1": {"Vzz_1e21_V_per_m2": 3.67, "asymmetry": 0.87, "isotope": "33S", "quadrupole_coupling_size_MHz": 6.15, "highest_NQR_line_MHz": 3.44}, "S2": {"Vzz_1e21_V_per_m2": 7.14, "asymmetry": 0.08, "isotope": "33S", "quadrupole_coupling_size_MHz": 12.0, "highest_NQR_line_MHz": 6.0}, "S3": {"Vzz_1e21_V_per_m2": 6.24, "asymmetry": 0.83, "isotope": "33S", "quadrupole_coupling_size_MHz": 10.5, "highest_NQR_line_MHz": 5.81}}}, "structure": {"cell": {"a": 8.693, "b": 4.138, "c": 9.576, "beta": 100.64}, "sites": [["K", "2e", 0.174, 0.25, 0.2254], ["Bi", "2e", 0.6556, 0.25, 0.133], ["Hg", "2e", 0.116, 0.25, 0.6087], ["S", "2e", 0.1275, 0.25, 0.8761], ["S", "2e", 0.5753, 0.25, 0.8607], ["S", "2e", 0.7898, 0.25, 0.5022]], "relaxed_in": "r²SCAN+rVV10", "starting_structure": "a calculated one from the Alexandria database"}, "ground_state": {"method": "r²SCAN+rVV10", "program": "dft", "energy_above_hull_meV_per_atom": 67, "magnetic_order": "none"}, "notes_on_the_results": {"notes": ["The gradients are for atoms at rest. Vzz is the tensor's principal value of largest size. A coupling is the size of eQVzz/h, for the isotope's tabulated quadrupole moment Q (Stone, IAEA, INDC(NDS)-0833, 2021, and for Bi arXiv:2503.19488). A site's number counts its element's sites in the structure's order.", "By Löwdin's projections in the DFT code, Bi's p orbital along the axis of Vzz holds 0.77 electrons, and the two across it 0.71 each on average. These counts move charge from anions to cations, so they compare only between sites with like neighbours, and to about 0.03 electron. In our tests an imbalance of under 0.2 electron followed the gradient poorly.", "Where the asymmetry is near 1, Vzz's sign and axis say little."]}, "run_times": {"this_property": ["r²SCAN+rVV10 single point with electric field gradients (12 atoms, 120 k-points): 40 s on 4 vCPUs (Intel Xeon).", "r²SCAN+rVV10 single point (12 atoms, 120 k-points): 16 s on 16 vCPUs (Intel Xeon).", "Together these used 6.9 vCPU-minutes."]}}